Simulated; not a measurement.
{"formula": "Ba4As2S", "space_group": "I-42d", "property": "Seebeck coefficient against doping and temperature", "of": {"carriers": "electrons"}, "method": {"name": "Boltzmann equation at a constant relaxation time, on r²SCAN's bands with spin–orbit coupling and without rVV10", "program": "The DFT code and BoltzTraP2 26.3.1", "known_error": "In our only tests with gaps over 1 eV in r²SCAN, on three oxides and TiCoSb, whose gaps reach 2.2 eV, it fell short of all 14 measured coefficients, typically by a third."}, "notes": ["BoltzTraP2 interpolated the bands from 80 k-points that symmetry leaves distinct, and misses further points near the edges by about 2 meV.", "Each mass is that of one parabolic band with as many electrons and the same conductivity or Seebeck coefficient.", "The values without an axis are for grains of all orientations side by side.", "While one sign of carrier conducts, the coefficient depends on how the relaxation time changes with energy, and not on its length. The second set of values has scattering in proportion to the density of states, which in doped crystals missed measurements by more, nearly always falling short, and sometimes had the wrong sign.", "The highest power factor is sought among the dopings of 10¹⁷ to 10²¹ per cm³ that give the coefficient the carriers' own sign, and leave the Fermi level within 0.5 eV of the gap.", "Doping only moves the Fermi level in the static crystal's bands, which is crude at 10²¹ per cm³. Phonon drag and polarons are left out, and whether the crystal can be so doped or so heated isn't calculated.", "The remaining notes are on the crystal's structure and ground state.", "The gap in r²SCAN+rVV10 is typically 20 to 30% too narrow, by our tests."], "values": {"net_doping_per_cm3": [1e+18, 1e+19, 1e+20, 1e+21], "seebeck_coefficient_microvolt_per_K": {"300 K": [-500, -305, -130, -32], "600 K": [-595, -398, -209, -67], "900 K": [-655, -458, -265, -105]}, "seebeck_coefficient_with_scattering_by_density_of_states_microvolt_per_K": {"300 K": [-439, -247, -86, 11], "600 K": [-533, -336, -150, 1], "900 K": [-588, -390, -197, -27]}, "seebeck_coefficient_by_axis_microvolt_per_K": {"a": {"300 K": [-505, -309, -133, -34], "600 K": [-599, -401, -212, -70], "900 K": [-658, -462, -268, -108]}, "c": {"300 K": [-493, -298, -127, -28], "600 K": [-589, -392, -204, -61], "900 K": [-649, -452, -259, -100]}}, "conductivity_over_relaxation_time_1e18_per_ohm_m_s": {"300 K": [0.043, 0.43, 4.1, 28], "600 K": [0.038, 0.38, 3.6, 24], "900 K": [0.03, 0.3, 2.9, 20]}, "conductivity_over_relaxation_time_by_axis_1e18_per_ohm_m_s": {"a": {"300 K": [0.039, 0.39, 3.8, 28], "600 K": [0.036, 0.35, 3.4, 24], "900 K": [0.029, 0.29, 2.7, 19]}, "c": {"300 K": [0.051, 0.5, 4.6, 30], "600 K": [0.043, 0.42, 4.0, 25], "900 K": [0.033, 0.33, 3.1, 20]}}, "undoped_seebeck_coefficient_microvolt_per_K": {"900 K": -396}, "undoped_seebeck_coefficient_with_scattering_by_density_of_states_microvolt_per_K": {"900 K": -610}, "undoped_seebeck_coefficient_by_axis_microvolt_per_K": {"a": {"900 K": -374}, "c": {"900 K": -436}}, "undoped_conductivity_over_relaxation_time_1e18_per_ohm_m_s": {"900 K": 0.0015}, "undoped_conductivity_over_relaxation_time_by_axis_1e18_per_ohm_m_s": {"a": {"900 K": 0.0014}, "c": {"900 K": 0.0016}}, "undoped_carriers_of_each_sign_per_cm3": {"900 K": 3.5e+16}, "fermi_level_above_the_conduction_band_bottom_eV": {"300 K": [-0.08, -0.02, 0.07, 0.28], "600 K": [-0.23, -0.11, 0.03, 0.25], "900 K": [-0.4, -0.22, -0.04, 0.2]}, "conductivity_mass_in_electron_masses": {"300 K": [0.66, 0.66, 0.69, 0.99], "600 K": [0.74, 0.75, 0.78, 1.2], "900 K": [0.94, 0.94, 0.99, 1.4]}, "seebeck_mass_in_electron_masses": {"300 K": [1.1, 1.1, 1.1, 1.1], "600 K": [1.1, 1.1, 1.1, 1.1], "900 K": [1.2, 1.2, 1.2, 1.3]}, "highest_power_factor_over_relaxation_time_1e10_W_per_m_K2_s": {"300 K": 6.9, "600 K": 17, "900 K": 26}, "doping_at_that_power_factor_per_cm3": {"300 K": 9e+19, "600 K": 2e+20, "900 K": 4e+20}, "seebeck_coefficient_at_that_power_factor_microvolt_per_K": {"300 K": -135, "600 K": -151, "900 K": -167}, "gap_of_these_bands_eV": 1.4}, "structure": {"cell": {"a": 9.819, "c": 9.806}, "sites": [["Ba", "16e", 0.0692, 0.1837, 0.3083], ["As", "8d", 0.3729, 0.25, 0.125], ["S", "4a", 0, 0, 0]], "relaxed_in": "r²SCAN+rVV10", "starting_structure": "a guess, made by putting other elements into another crystal's structure, and relaxing or resizing it with learned potentials"}, "ground_state": {"method": "r²SCAN+rVV10", "program": "dft", "energy_above_hull_meV_per_atom": 0, "magnetic_order": "none"}, "notes_on_the_results": {"notes": ["The bands have a gap of 1.40 eV, against a gap of 1.46 eV without spin–orbit coupling.", "Within 0.3 eV of their bottom, the conduction bands have minima at Γ (one valley, shared by 2 bands).", "The undoped values hang on the gap, and the coefficient above all on the assumption that electrons and holes have the same relaxation time. At 900 K they hold only for a perfect crystal, since a real one's defects can outnumber so few carriers. At 300 and 600 K the gap is too wide for the sums to give them."]}, "run_times": {"this_property": ["r²SCAN single point, 2 runs (14 atoms): 18 s (3×3×3 k-mesh) and 38 s (5×5×5 k-mesh) on 4 vCPUs (AMD EPYC).", "r²SCAN single point with band energies (14 atoms, 3×3×3 k-mesh, bands at 38 k-points): 15 s on 16 vCPUs (AMD EPYC).", "r²SCAN single point with band energies (14 atoms, 3×3×3 k-mesh, bands at 12 k-points): 21 s on 4 vCPUs (AMD EPYC).", "r²SCAN+SOC single point with band energies, 3 runs (14 atoms, 3×3×3 k-mesh): from 28 s (bands at 18 k-points) to 82 s (bands at 66 k-points) on 16 vCPUs (AMD EPYC), summing to 2.4 min.", "BoltzTraP2, band interpolation and Boltzmann transport (14 atoms, 32 bands, 80 irreducible k-points): 6 s on 4 vCPUs (Intel Xeon).", "BoltzTraP2, band interpolation and search for valleys (14 atoms, 32 bands, 80 irreducible k-points): 2 s on 4 vCPUs (Intel Xeon).", "Together these used 47 vCPU-minutes."]}}